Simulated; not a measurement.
{"material": "amorphous Al₃₈La₃₂Hf₃₀ oxide", "nominal_atomic_percent": {"Al": 14.34, "Hf": 11.32, "La": 12.08, "O": 62.26}, "how_its_cells_were_made": "The learned potential PET-MAD-S 1.6 cooled 6 melts of about 98 atoms (starting temperature 4200 to 4500 K) at 92 to 99 K/ps, with its pressure corrected to DFT's, to 45% of their starting temperature, and then to 300 K in a few ps. VASP, in r²SCAN+rVV10 without spin, then relaxed each glass's atoms and volume at 0 K. Springs kept the hot anions from pairing. So fast a quench leaves more disorder than a real glass has, and the composition may really crystallise or unmix.", "cell": "Number 5 of 6. One cell's values scatter about the glass's.", "atoms_in_the_cell": {"Al": 14, "Hf": 12, "La": 12, "O": 63}, "structure": {"method": "A learned potential's quench, last relaxed in r²SCAN+rVV10 by our DFT code.", "cubic_cell_side_angstrom": 10.918, "positions_angstrom": {"Al": [[4.4, 2.27, 10.21], [0.3, 7.72, 9.31], [2.09, 0.68, 8.71], [5.94, 5.39, 9.11], [8.99, 2.5, 3.65], [3.48, 7.89, 2.72], [0.71, 0.04, 3.27], [6.98, 3.93, 2.38], [0.02, 4.71, 2.08], [6.14, 1.45, 7.87], [4.29, 10.11, 6.79], [6.42, 8.9, 3.27], [3.41, 10.18, 4.26], [4.95, 10.62, 9.86]], "Hf": [[0.13, 4.37, 9.36], [4.94, 5.21, 4.65], [6.31, 0.78, 1.71], [7.01, 7.71, 6.5], [1.14, 9.5, 6.06], [0.31, 8.08, 3.01], [1.92, 5.69, 4.13], [7.83, 2.48, 10.25], [3.21, 2.68, 2.52], [9.04, 9.65, 1.02], [5.73, 8.18, 0.33], [5.46, 2.02, 4.69]], "La": [[2.31, 9.53, 0.33], [7.92, 3.93, 6.64], [10.79, 6.1, 6.64], [8.61, 10.79, 5.2], [0.13, 1.74, 0.63], [3.26, 3.9, 7.33], [2.68, 5.52, 0.27], [0.56, 2.19, 5.79], [3.45, 7.42, 7.95], [9.44, 10.43, 8.69], [8.27, 6.41, 3.59], [8.62, 6.51, 10.85]], "O": [[10.16, 3.93, 7.57], [9.44, 7.89, 2.03], [6.69, 1.53, 6.22], [5.29, 10.89, 8.12], [3.89, 7.7, 1.02], [5.25, 8.59, 6.9], [3.41, 0.75, 10.0], [10.11, 1.0, 3.5], [7.45, 8.76, 4.66], [5.36, 3.85, 3.1], [0.14, 9.99, 1.76], [7.17, 2.6, 1.27], [7.46, 10.13, 2.37], [4.93, 2.64, 8.54], [2.33, 9.37, 2.93], [8.63, 6.26, 5.99], [4.69, 9.11, 3.46], [4.51, 0.28, 5.33], [0.06, 5.36, 0.44], [1.82, 1.26, 2.27], [5.48, 3.73, 5.92], [3.09, 9.06, 5.65], [3.38, 5.77, 5.83], [1.12, 4.44, 5.43], [6.43, 6.11, 7.61], [10.74, 9.53, 4.38], [10.15, 6.32, 9.04], [9.22, 2.37, 5.42], [7.89, 4.0, 3.93], [8.85, 0.59, 0.18], [7.81, 5.23, 1.6], [1.88, 2.08, 7.7], [8.26, 9.16, 7.19], [10.01, 3.29, 2.37], [1.51, 3.32, 10.34], [5.22, 10.2, 0.73], [1.9, 7.62, 10.01], [3.76, 6.24, 3.34], [6.25, 6.54, 4.87], [0.61, 8.28, 7.64], [1.12, 7.42, 4.91], [5.9, 1.29, 10.51], [7.79, 1.44, 8.54], [7.66, 8.85, 10.73], [1.8, 0.21, 4.73], [9.66, 3.12, 10.24], [0.8, 0.18, 9.78], [2.64, 10.28, 7.66], [3.42, 2.97, 4.49], [4.44, 8.91, 9.67], [3.98, 3.25, 0.67], [6.28, 6.51, 10.38], [7.15, 4.13, 9.36], [7.22, 1.5, 3.6], [10.67, 0.01, 6.73], [6.53, 7.62, 2.11], [1.62, 5.38, 8.33], [1.79, 7.07, 2.18], [4.68, 1.19, 2.78], [4.17, 5.38, 9.13], [1.79, 4.29, 2.44], [10.72, 5.93, 3.36], [10.22, 8.76, 10.32]]}}, "density": {"method": "The volume that VASP's r²SCAN+rVV10 gave after the learned potential's quench.", "known_error": "It was 4% from the measured density (root mean square) in 45 oxide glasses and dense films.", "g_per_cm3": 6.63}, "thermal_conductivity": {"method": "Calculated by the harmonic theory of Allen and Feldman, in r²SCAN+rVV10 without spin, by our plane-wave PAW DFT code. That relaxed the cell's atoms again at its volume, to 0.003 eV/Å, and found its force constants by perturbation theory, at 500 eV and Γ. They were interpolated to 4×4×4 wavevectors, with the long-ranged forces of the Born charges. A mode's diffusivity sums its couplings to the others by the heat flux, and we gave that sum's delta function a Gaussian's standard deviation of 1.1 meV, which is four spacings of the lower half of the modes. The modes have Bose–Einstein statistics, and the structure is frozen at every temperature. Anharmonicity, the long free paths of sound waves, any electrons' heat and a film's interfaces are left out.", "known_error": "It usually reads low, and it failed its check on films. For about 55 bulk oxide glasses at room temperature, it gave a median 0.8 of the measured value, and 0.65 to 1.1 for eight in ten. About a quarter of those were measured as diffusivities, which we multiplied by our own heat capacities. For 19 oxide and nitride films the median was 0.8 too, but that range was 0.5 to 1.6, and it predicted the changes between one laboratory's films no better than assuming none. In–Zn and In–Ga–Zn oxides read 0.45 to 0.75, and no oxide of Hf or Zr could be checked. Other temperatures are nearly unchecked, and the cold values can be much lower still, as Si₃N₄'s was at 100 K.", "at_300_k_w_per_m_k": 0.817, "along_x_y_and_z_at_300_k_w_per_m_k": [0.825, 0.831, 0.795], "by_temperature_w_per_m_k": {"100 K": 0.395, "150 K": 0.554, "200 K": 0.672, "250 K": 0.757, "300 K": 0.817, "400 K": 0.892, "500 K": 0.935, "600 K": 0.96}}, "dielectric_response": {"method": "Perturbation theory in r²SCAN+rVV10 by our DFT code, on a shifted 2×2×2 mesh, with the ions' part from the harmonic modes at Γ. One soft mode can dominate that part in a cell.", "known_error": "These weren't themselves checked against measurements. In 356 oxide cells both constants were a median 2% above those of a method in VASP, whose static constant erred by about 25% against measured oxides. That one was 1.6 to 1.8 times too high for five of nine films with much La or Zr, and only 0.4 to 0.6 of the four highest measured constants, those of Nb₂O₅, SrTa₂O₆, LaLuO₃ and a bismuth borate.", "electronic_dielectric_constant": 3.91, "static_dielectric_constant": 19.7, "mean_born_charges_e": {"Al": 2.9, "Hf": 4.73, "La": 4.13, "O": -2.33}}, "run_times": ["r²SCAN+rVV10 relaxation, perturbation theory with a field and Allen–Feldman sums in our DFT code (101 atoms): 685 s on 16 vCPUs (AMD EPYC)."]}